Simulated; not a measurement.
{"formula": "ZrCoSb", "space_group": "F-43m", "property": "sound speeds, the Debye temperature, and rough estimates of the thermal conductivity", "method": {"name": "Christoffel's equation for sound, starting from the crystal as relaxed in optB86b-vdW", "program": "VASP 6.6.1", "run_in": "optB86b-vdW", "by_quantity": ["Debye temperature, longitudinal speed of sound, transverse speed of sound: optB86b-vdW, from the elastic constants"], "in_general": "The elastic constants, from strained cells in the ground state's own method, give the speeds and the Debye temperature. Cahill's model gives the conductivity of a glass, and Slack's formula a rough one for the crystal, with no scattering calculated and the anharmonicity guessed from Poisson's ratio. In our test on 51 measured crystals, with r²SCAN's elastic constants, Slack's was typically off by a factor of 2.6, either way. The ground state's own program gives the stresses. Our own scripts fit the elastic constants to them, and apply the published formulas."}, "values": {"longitudinal_sound_speed_of_a_polycrystal_in_km/s": 5.55, "shear_sound_speed_of_a_polycrystal_in_km/s": 3.15, "Debye_mean_of_the_sound_speeds_in_km/s": 3.49, "highest_sound_speed_in_any_direction_in_km/s": 5.87, "lowest_sound_speed_in_any_direction_in_km/s": 2.91, "acoustic_impedance_of_a_polycrystal_in_MRayl": 45.1, "Debye_temperature_from_the_elastic_constants_in_K": 393, "least_lattice_thermal_conductivity_at_300_K_by_Cahill's_model_in_W/(m_K)": 0.84, "lattice_thermal_conductivity_at_300_K_by_Slack's_formula_in_W/(m_K)": 30.4}, "structure": {"cell": {"a": 6.059}, "sites": [["Zr", "4a", 0, 0, 0], ["Co", "4c", 0.25, 0.25, 0.25], ["Sb", "4b", 0.5, 0.5, 0.5]], "relaxed_in": "optB86b-vdW", "starting_structure": "a calculated one from the Open Quantum Materials Database"}, "notes_on_the_results": {"notes": ["Sound, from the elastic constants by VASP's optB86b-vdW: in a polycrystal 5.55 km/s lengthwise and 3.15 in shear, from a bulk modulus of 143 GPa, a shear modulus of 80.6 GPa and a density of 8.12 g/cm³. Its acoustic impedance is 45.1 MRayl.", "The three waves' speeds in km/s are 5.87, 2.91 and 2.91 along a. Over all directions they range from 2.91 to 5.87.", "Debye temperature: 393 K, from a mean speed of 3.49 km/s, which is over the single crystal's directions and weights the slowest waves most.", "Cahill's model gives 0.84 W/(m K) at 300 K for the conductivity that its lattice would have as a glass, which is roughly the least that it could have.", "Slack's formula gives 30 W/(m K) at 300 K, for 3 atoms in the primitive cell and a Grüneisen parameter of 1.56, which is only guessed from Poisson's ratio, 0.26. No scattering of phonons was calculated."]}, "run_times": {"this_calculation": ["The learned potential PET-OMat, finite-difference Hessian to precondition DFT's relaxation, 2 runs (3 atoms): 8 s each on 4 vCPUs (Intel Xeon).", "VASP, optB86b-vdW relaxation in a fixed cell for the elastic constants, 2 runs (3 atoms, 7×7×7 k-mesh, 3 steps): 88 to 99 s each on 16 vCPUs.", "Together these used 51 vCPU-minutes."]}}